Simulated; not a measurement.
{"formula": "La2Rh2Zn", "space_group": "Immm", "property": "electric field gradients and quadrupole couplings", "method": {"name": "r²SCAN", "program": "dft", "known_error": "In our tests on 74 crystals, 83 quadrupole couplings of various elements lay typically 10% from the measured ones, and within 25% four times in five, though small ones can be far off."}, "notes": ["The gradients are for atoms at rest. Vzz is the tensor's principal value of largest size. A coupling is the size of eQVzz/h, for the isotope's tabulated quadrupole moment Q (Stone, IAEA, INDC(NDS)-0833, 2021)."], "caution": "Some of these results are doubtful; see the notes after them.", "structure": {"cell": {"a": 4.346, "b": 5.956, "c": 8.462}, "sites": [["La", "4i", 0, 0, 0.3022], ["Rh", "4g", 0, 0.248, 0], ["Zn", "2b", 0, 0.5, 0.5]], "relaxed_in": "r²SCAN", "starting_structure": "a guess, made by putting other elements into a structure that a learned potential had relaxed, and scaling its cell"}, "values": {"sites": {"La": {"Vzz_1e21_V_per_m2": 5.51, "asymmetry": 0.56, "Vzz_axis": "along b", "isotope": "139La", "quadrupole_coupling_size_MHz": 27.4, "highest_NQR_line_MHz": 5.68}, "Rh": {"Vzz_1e21_V_per_m2": 14.1, "asymmetry": 0.47}, "Zn": {"Vzz_1e21_V_per_m2": 9.82, "asymmetry": 0.43, "isotope": "67Zn", "quadrupole_coupling_size_MHz": 29.0, "highest_NQR_line_MHz": 8.4}}}, "ground_state": {"method": "r²SCAN", "program": "dft", "energy_above_hull_meV_per_atom": 30, "magnetic_order": "none"}, "notes_on_the_results": {"notes": ["At Rh and Zn, a coarser mesh of k-points may change the gradient by up to a quarter, or by 0.04 × 10²¹ V/m² where it is small.", "The remaining notes are on the crystal's structure and ground state.", "Learned potentials relaxed some other structures of this formula and put them higher, and DFT didn't calculate them, so one may still be lower."]}, "run_times": {"this_property": ["r²SCAN single point with electric field gradients (5 atoms, 4,000 k-points): 10 s on 16 vCPUs (AMD EPYC).", "r²SCAN single point with electric field gradients (5 atoms, 1,728 k-points): 33 s on 4 vCPUs (Intel Xeon).", "Together these used 4.9 vCPU-minutes."]}}